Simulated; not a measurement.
{"formula": "HfZrO4", "space_group": "Cmmm", "property": "a dopant's or impurity's charge states, levels and formation energy", "of": {"defect": "As on O's site", "site": ["O", "4g", 0.3043, 0, 0]}, "series": ["Guests on O's site in HfZrO4 (Cmmm)", "As on O's site in different crystals"], "results": {"r²SCAN": {"method": {"name": "r²SCAN supercell at one k-point, searched from several starting structures in PBEsol, corrected for its size, and set against HSE06's band edges, with the energies of the states that are stable or nearly so from a larger supercell of 144 atoms", "program": "VASP 6.6.1 for the supercells and the alignment of the band edges, and our DFT code for the host's permittivities, gap in HSE06 and competing phases, with our own scripts for the search, the relaxations and the size correction", "known_error": "As it's run here, 23 levels of single acceptors were 0.20 eV from measured ones on average, or 48% of their mean depth, and mostly too deep. It gave no value for 1 more, which may be the harder ones. The tests of the method as it's run here weren't blind: the calculation, and our rules for which values count, were refined after results on those cases had been seen, though nothing was fitted to them. With earlier builds and no larger supercell, a blind test missed our pass mark on 15 acceptors, whose depths were 0.20 eV from measured ones on average (75% of the mean depth), and mostly too large. Formation energies were checked only for 8 interstitial 3d metals in Si, and were 0.43 eV (16%) from measured ones on average, and mostly too low.", "formation_energies": "They are VASP's, all lowered by 0.22 eV, which is our DFT code's difference from it on single points at a charge of +3, each with its own elements. That is because VASP's PAW files here are lighter. At a charge of +7 the shifted energy still lies about 0.37 eV above our DFT code's."}, "values": {"host_band_gap_in_HSE06_eV": 5.3, "stable_charges": [7, 5, 3, -1], "transition_levels": [{"charges": "+7/+5", "above_valence_band_eV": 0.23, "below_conduction_band_eV": 5.07}, {"charges": "+5/+3", "above_valence_band_eV": 2.58, "below_conduction_band_eV": 2.72}, {"charges": "+3/-1", "above_valence_band_eV": 3.11, "below_conduction_band_eV": 2.18}], "formation_energy_with_fermi_level_at_valence_band_top_eV": {"+7": -10.36, "+6": -9.54, "+5": -9.89, "+4": -7.13, "+3": -4.75, "+2": -0.88, "+1": 1.78, "0": 4.91, "-1": 7.71}, "formation_energy_with_fermi_level_in_mid_gap_eV": 3.2, "growth_for_these_energies": {"favours_the_defect": "most", "chemical_potentials_from_elements_at_0_K_eV": {"As": 0.0, "O": -4.18}, "in_equilibrium_with": ["the phases into which the crystal would decompose, in its place", "solid ZrAs₂ from the Materials Project", "solid ZrO₂ from the Materials Project"]}}, "bader_charges": {"method": "Bader's partition of r²SCAN's density in our DFT code, on VASP's structures and spins, in units of e. They are usually much smaller than formal charges.", "by_the_cell's_charge": {"+7": {"guest": 2.7, "atom_that_it_replaces": -1.36, "nearest_neighbours": [{"element": "O", "count": 5, "mean_charge": -1.27, "in_the_perfect_crystal": -1.37}]}, "+5": {"guest": 1.76, "atom_that_it_replaces": -1.36, "nearest_neighbours": [{"element": "O", "count": 3, "mean_charge": -1.3, "in_the_perfect_crystal": -1.37}]}, "+3": {"guest": 0.72, "atom_that_it_replaces": -1.36, "nearest_neighbours": [{"element": "O", "count": 2, "mean_charge": -1.3, "in_the_perfect_crystal": -1.37}]}, "−1": {"guest": -1.32, "atom_that_it_replaces": -1.36, "nearest_neighbours": [{"element": "Hf", "count": 2, "mean_charge": 2.6, "in_the_perfect_crystal": 2.75}, {"element": "Zr", "count": 2, "mean_charge": 2.5, "in_the_perfect_crystal": 2.72}, {"element": "O", "count": 6, "mean_charge": -1.36, "in_the_perfect_crystal": -1.37}]}}}, "second_code": {"method": "Our DFT code repeated the stable states in r²SCAN as single points on VASP's structures and spins, with its own PAW files and its own energies of the elements. It then searched each for a lower electronic state, with the spin free and the atoms held. The structures, the band edges, any change in a larger supercell and any hydrogen-like estimate are taken from the first calculation, so those aren't checked.", "levels_above_valence_band": {"(+7/+5)": {"VASP_eV": 0.23, "dft_eV": 0.33, "difference_as_percent_of_the_gap": 1.9}, "(+5/+3)": {"VASP_eV": 2.58, "dft_eV": 2.66, "difference_as_percent_of_the_gap": 1.5}, "(+3/−1)": {"VASP_eV": 3.11, "dft_eV": 3.14, "difference_as_percent_of_the_gap": 0.5}}, "formation_energy_from_the_elements_in_mid_gap": {"VASP_eV": 7.6, "dft_eV": 7.38, "difference_as_percent": -2.9}, "search_by_charge": {"+7": "It found no state more than 0.05 eV lower.", "+5": "It found no state more than 0.05 eV lower.", "+3": "It found no state more than 0.05 eV lower.", "−1": "It found no state more than 0.05 eV lower."}}, "g0w0": {"method": "Our DFT code ran G₀W₀ from r²SCAN, without spin–orbit coupling, on the host's own cell, with a k-mesh of 5×3×3, and on the defect's closed shells, with the supercell's 72 sites and one k-point. A closed shell's quasiparticle gives the level with the atoms held, and our own code corrects that for the cell's size, taking its charge as a point. VASP's energy of the relaxation that follows is added where an electron leaves, and subtracted where one arrives. A level that takes several electrons at once is the mean of its steps. These levels weren't converged in the cell's size or checked against measurements, and a d or f level can depend strongly on the functional from which G₀W₀ starts.", "host's_gap_eV": 5.73, "levels": {"(+5/+3)": {"r²SCAN's_level_as_percent_of_HSE06's_gap": 49, "G₀W₀'s_level_above_its_valence_band_eV": 2.75, "as_percent_of_its_gap": 48, "steps": [{"from_charge": 5, "to_charge": 4, "change_in_a_larger_supercell_eV": 0.28}, {"from_charge": 3, "to_charge": 4, "change_in_a_larger_supercell_eV": 0.03}]}, "(+3/−1)": {"r²SCAN's_level_as_percent_of_HSE06's_gap": 59, "G₀W₀'s_level_above_its_valence_band_eV": 3.32, "as_percent_of_its_gap": 58, "steps": [{"from_charge": 3, "to_charge": 2, "change_in_a_larger_supercell_eV": 0.03}, {"from_charge": 1, "to_charge": 2, "change_in_a_larger_supercell_eV": -0.23}, {"from_charge": 1, "to_charge": 0, "change_in_a_larger_supercell_eV": 0.05}, {"from_charge": -1, "to_charge": 0}]}}}}, "HSE06": {"method": {"name": "HSE06 supercell at one k-point, with the atoms relaxed from where r²SCAN left them after a search in PBEsol, and corrected for its size, with r²SCAN's changes of energy in a larger supercell of 144 atoms", "program": "Our DFT code, after the semilocal runs in VASP 6.6.1, with our own scripts for the search, the relaxations and the size correction", "known_error": "As it's run here, 22 levels of single acceptors were 0.12 eV from measured ones on average, or 29% of their mean depth. It gave no value for 2 more, which may be the harder ones. The tests of the method as it's run here weren't blind: the calculation, and our rules for which values count, were refined after results on those cases had been seen, though nothing was fitted to them."}, "values": {"host_band_gap_eV": 5.36, "stable_charges": [7, 5, 3, -1], "transition_levels": [{"charges": "+7/+5", "above_valence_band_eV": 0.39, "below_conduction_band_eV": 4.97}, {"charges": "+5/+3", "above_valence_band_eV": 2.7, "below_conduction_band_eV": 2.66}, {"charges": "+3/-1", "above_valence_band_eV": 3.23, "below_conduction_band_eV": 2.12}]}}, "DD-RSH-CAM": {"method": {"name": "DD-RSH-CAM supercell at one k-point, with the atoms relaxed from where r²SCAN left them after a search in PBEsol, and corrected for its size, with r²SCAN's changes of energy in a larger supercell of 144 atoms", "program": "Our DFT code, after the semilocal runs in VASP 6.6.1, with our own scripts for the search, the relaxations and the size correction", "known_error": "As it's run here, 20 levels of single acceptors were 0.53 eV from measured ones on average, or 122% of their mean depth, and mostly too deep. We count that as a miss. It gave no value for 4 more, which may be the harder ones. The tests of the method as it's run here weren't blind: the calculation, and our rules for which values count, were refined after results on those cases had been seen, though nothing was fitted to them."}, "values": {"host_band_gap_eV": 6.52, "stable_charges": [7, 5, 3, -1], "transition_levels": [{"charges": "+7/+5", "above_valence_band_eV": 1.21, "below_conduction_band_eV": 5.31}, {"charges": "+5/+3", "above_valence_band_eV": 3.49, "below_conduction_band_eV": 3.03}, {"charges": "+3/-1", "above_valence_band_eV": 4.03, "below_conduction_band_eV": 2.5}]}}}, "formation_energy_from_the_elements_in_mid_gap": {"about": "The guest comes from its element at 0 K, and any atom that it replaces returns to its own, so no compound limits their chemical potentials. The Fermi level is in the middle of HSE06's gap, and each method has its own lowest charge there. The elements have r²SCAN's structures and magnetic orders in each method, but for weak moments and moves worth under 0.05 eV, and any change that r²SCAN found in a larger supercell is added in each. Unless it's noted otherwise, the r²SCAN and rev-vdW-DF2 values are VASP's, shifted by our DFT code's difference from it on single points in r²SCAN. The HSE06 value comes from the same code and supercells as its levels, with no dispersion forces. The rev-vdW-DF2 value comes from single points in VASP on r²SCAN's structures and spins, at each charge within 0.5 eV of the lowest in r²SCAN. HSE06's and rev-vdW-DF2's formation energies haven't been checked against measurements. The charge in mid-gap is +3 in r²SCAN, +5 in HSE06, +3 in rev-vdW-DF2. The shift of VASP's values is 0.22 eV downwards.", "r²SCAN": {"program": "VASP, shifted towards our DFT code", "charge": 3, "energy_eV": 7.38}, "HSE06": {"program": "our DFT code", "charge": 5, "energy_eV": 7.06, "by_charge_with_fermi_level_at_valence_band_top_eV": {"+7": -7.12, "+5": -6.34, "+3": -0.94, "−1": 12.0}}, "rev-vdW-DF2": {"program": "VASP, shifted towards our DFT code", "charge": 3, "energy_eV": 7.3}, "agreement": {"on_the_sign": "they agree", "spread_eV": 0.32, "spread_as_percent_of_the_mean_size": 4}}, "explaining_quantities": {"about": "These are for the first supercell, and the charges that came out stable, except those whose energy is only an estimate. Each functional relaxes from the last one's structure, and stops once it's predicted to gain under 8 meV more (16 in r²SCAN, after its first step), so distances may be a few hundredths of an Å off its own minimum, or still the last one's. One k-point can split bonds that should be equal, by as much as 6% for a soft centre in a narrow gap, and so a splitting of that size doesn't show a real distortion. A guest's move off its site may be false too. Orbitals are Kohn–Sham ones at the supercell's one k-point, which misses the band edges, and count from that functional's own valence-band top with no correction for the cell's charge, so they aren't transition levels. The nearest atoms needn't all be bonded.", "host_band_edges_on_r²SCAN's_structure_with_the_mean_potentials_aligned": {"r²SCAN": {"valence_band_top_eV": 0.0, "conduction_band_bottom_eV": 4.17}, "HSE06": {"valence_band_top_eV": -0.7, "conduction_band_bottom_eV": 4.59}}, "host_static_permittivity_in_r²SCAN_principal_values": [27.3, 30.3, 32.2], "r²SCAN": {"moments_and_shares": "within VASP's atomic spheres", "nearest_atoms_of_the_replaced_atom_Å": {"Hf": [2.08], "Zr": [2.11, 2.11]}, "by_charge": {"+7": {"nearest_atoms_Å": {"O": [1.84, 1.84]}, "guest_off_its_site_Å": 1.89, "largest_move_of_a_host_atom_Å": 0.66, "the_cell's_moment_μB": 0, "highest_filled_orbital": {"eV": -0.25, "percent_on_the_guest": 0}, "lowest_empty_orbital": {"eV": 2.16, "percent_on_the_guest": 28}}, "+5": {"nearest_atoms_Å": {"O": [1.76, 1.91]}, "guest_off_its_site_Å": 1.63, "largest_move_of_a_host_atom_Å": 1.95, "the_cell's_moment_μB": 0, "highest_filled_orbital": {"eV": -0.25, "percent_on_the_guest": 0}, "lowest_empty_orbital": {"eV": 3.56, "percent_on_the_guest": 22}}, "+3": {"nearest_atoms_Å": {"O": [1.84], "Zr": [2.65]}, "guest_off_its_site_Å": 1.56, "the_cell's_moment_μB": 0, "highest_filled_orbital": {"eV": 1.67, "percent_on_the_guest": 40}, "lowest_empty_orbital": {"eV": 4.15, "percent_on_the_guest": 13}}, "-1": {"nearest_atoms_Å": {"Hf": [2.46, 2.75], "Zr": [2.49, 2.49], "O": [2.85, 2.86, 2.92, 2.92, 2.92, 2.98]}, "guest_off_its_site_Å": 0.78, "largest_move_of_a_host_atom_Å": 0.42, "the_cell's_moment_μB": 0, "highest_filled_orbital": {"eV": 1.69, "percent_on_the_guest": 42}, "lowest_empty_orbital": {"eV": 4.28, "percent_on_the_guest": 0}}}}, "HSE06": {"moments_and_shares": "Hirshfeld's and Voronoi's, in our DFT code", "nearest_atoms_of_the_replaced_atom_Å": {"Hf": [2.09], "Zr": [2.1, 2.1]}, "by_charge": {"+7": {"guest_off_its_site_Å": 1.9, "largest_move_of_a_host_atom_Å": 0.67, "the_cell's_moment_μB": 0, "highest_filled_orbital": {"eV": -0.25, "percent_on_the_guest": 0}, "lowest_empty_orbital": {"eV": 3.58, "percent_on_the_guest": 27}}, "+5": {"nearest_atoms_Å": {"O": [1.74, 1.89]}, "guest_off_its_site_Å": 1.64, "largest_move_of_a_host_atom_Å": 1.95, "the_cell's_moment_μB": 0, "highest_filled_orbital": {"eV": -0.24, "percent_on_the_guest": 0}, "lowest_empty_orbital": {"eV": 4.76, "percent_on_the_guest": 24}}, "+3": {"nearest_atoms_Å": {"O": [1.83], "Zr": [2.66]}, "guest_off_its_site_Å": 1.57, "the_cell's_moment_μB": 0, "highest_filled_orbital": {"eV": 2.07, "percent_on_the_guest": 45}, "lowest_empty_orbital": {"eV": 5.3, "percent_on_the_guest": 16}}, "-1": {"nearest_atoms_Å": {"Hf": [2.47, 2.74], "Zr": [2.52, 2.52], "O": [2.84, 2.85, 2.88, 2.91, 2.91, 2.98]}, "guest_off_its_site_Å": 0.81, "largest_move_of_a_host_atom_Å": 0.42, "the_cell's_moment_μB": 0, "highest_filled_orbital": {"eV": 2.19, "percent_on_the_guest": 49}, "lowest_empty_orbital": {"eV": 5.44, "percent_on_the_guest": 1}}}}, "DD-RSH-CAM": {"moments_and_shares": "Hirshfeld's and Voronoi's, in our DFT code", "nearest_atoms_of_the_replaced_atom_Å": {"Zr": [2.09, 2.09], "Hf": [2.1]}, "by_charge": {"+7": {"nearest_atoms_Å": {"O": [1.78, 1.78, 1.8, 1.8]}, "guest_off_its_site_Å": 1.88, "largest_move_of_a_host_atom_Å": 0.69, "the_cell's_moment_μB": 0, "highest_filled_orbital": {"eV": -0.25, "percent_on_the_guest": 0}, "lowest_empty_orbital": {"eV": 4.8, "percent_on_the_guest": 25}}, "+5": {"nearest_atoms_Å": {"O": [1.85]}, "guest_off_its_site_Å": 1.67, "largest_move_of_a_host_atom_Å": 1.94, "the_cell's_moment_μB": 0, "highest_filled_orbital": {"eV": -0.23, "percent_on_the_guest": 10}, "lowest_empty_orbital": {"eV": 5.92, "percent_on_the_guest": 23}}, "+3": {"nearest_atoms_Å": {"Zr": [2.67]}, "guest_off_its_site_Å": 1.59, "the_cell's_moment_μB": 0, "highest_filled_orbital": {"eV": 2.49, "percent_on_the_guest": 47}, "lowest_empty_orbital": {"eV": 6.46, "percent_on_the_guest": 14}}, "-1": {"nearest_atoms_Å": {"Hf": [2.48, 2.77], "Zr": [2.52, 2.52], "O": [2.85, 2.85, 2.89, 2.9, 2.91, 2.98]}, "guest_off_its_site_Å": 0.8, "largest_move_of_a_host_atom_Å": 0.41, "the_cell's_moment_μB": 0, "highest_filled_orbital": {"eV": 2.55, "percent_on_the_guest": 50}, "lowest_empty_orbital": {"eV": 6.6, "percent_on_the_guest": 1}}}}}, "structure": {"host": {"relaxed_in": "r²SCAN", "relaxed_by": "our DFT code", "cell": {"a": 6.855, "b": 6.871, "c": 3.238}, "sites": [["Hf", "2a", 0, 0, 0], ["Zr", "2c", 0.5, 0, 0.5], ["O", "4g", 0.3043, 0, 0], ["O", "4j", 0, 0.1935, 0.5]], "starting_structure": "a calculated one from the Materials Project"}, "defect_in_r²SCAN": {"supercell_vectors_Å": [[6.855, -6.871, 0.0], [-6.855, -6.871, 0.0], [0.0, 0.0, -9.715]], "the_16_nearest_atoms_from_the_guest_by_charge_Å": {"+7": [["O", -0.35, 1.69, 0.0], ["O", -1.17, -0.62, 1.23], ["O", -1.19, -0.62, -1.23], ["O", 1.35, 0.12, -1.23], ["O", 1.35, 0.12, 1.23], ["Hf", 1.98, 1.95, 0.02], ["Hf", -1.99, -2.24, 0.02], ["Zr", -1.92, 1.78, -1.69], ["Zr", -1.91, 1.77, 1.72], ["O", -3.04, 1.45, 0.02], ["Zr", 2.1, -1.96, 1.8], ["Zr", 2.11, -1.97, -1.77], ["O", -0.41, 1.57, -3.13], ["O", -0.41, 1.56, 3.16], ["O", 3.09, -1.79, 0.02], ["O", 0.52, -1.85, -3.12]], "+5": [["O", 0.93, 1.46, -0.15], ["O", -0.18, -0.51, -1.67], ["O", -1.8, 0.63, -0.04], ["O", -2.14, -1.93, -0.11], ["Hf", -2.49, -0.75, 1.55], ["Hf", -2.32, -0.75, -1.86], ["O", 0.89, -2.95, -0.12], ["O", 2.63, -0.78, 1.48], ["O", 2.65, -0.79, -1.71], ["Zr", 2.59, -2.0, -0.11], ["O", -0.89, 2.83, 1.56], ["Zr", -1.97, 2.82, -0.14], ["Hf", 1.22, 2.84, 1.55], ["O", -0.91, 2.78, -1.84], ["O", 1.16, 1.37, 3.02], ["Zr", 1.24, -0.7, -3.28]], "+3": [["O", 0.55, 1.73, -0.18], ["O", -0.61, -0.19, -1.73], ["Zr", 2.11, -1.6, -0.18], ["O", 0.48, -2.73, -0.2], ["O", 2.32, -0.52, 1.55], ["O", -2.79, 1.01, -0.25], ["O", 2.3, -0.51, -1.9], ["O", -2.58, -1.65, -0.21], ["Hf", -2.74, -0.32, 1.38], ["Hf", -2.7, -0.34, -1.89], ["Zr", 1.01, -0.44, 3.18], ["Zr", 0.78, -0.43, -3.32], ["Hf", 0.77, 3.06, 1.45], ["O", 0.75, 1.64, 2.98], ["Hf", 0.76, 3.04, -1.87], ["O", -1.33, 3.09, 1.45]], "-1": [["Hf", -2.3, -0.89, -0.01], ["Zr", 1.63, -0.83, -1.69], ["Zr", 1.64, -0.84, 1.68], ["Hf", 1.32, 2.41, 0.0], ["O", 1.78, 1.36, 1.77], ["O", 1.78, 1.35, -1.78], ["O", -0.75, 2.82, -0.01], ["O", -2.32, 0.56, -1.69], ["O", -2.32, 0.56, 1.68], ["O", 2.83, -0.9, 0.0], ["O", 0.06, -0.78, 3.2], ["O", 0.06, -0.77, -3.2], ["O", -2.1, -2.11, 1.61], ["O", -2.1, -2.11, -1.62], ["O", 1.43, -2.91, 1.61], ["O", 1.43, -2.91, -1.62]]}}}, "notes": {"on all the methods": ["Charges from +7 to −1 were calculated, in a supercell of 72 atoms whose images lie 9.7 Å apart. There, at one mean-value k-point, away from Γ, VASP relaxed 186 defect structures with PBEsol, and then, with r²SCAN, the best at each charge that the defect held. A relaxation stops, often at its first step in the second functional, once it is predicted to gain under 4 meV more in the first or 8 meV in the second (16 after its first step), and that gain is counted. One that runs out of steps may have up to 50 meV left. The size correction (after Kumagai and Oba) uses a static permittivity of 27 to 32 by axis. Of the structures in PBEsol, 80 began from random distortions on the reported site, at charges of +7, +6, +5, +4, +3, +1, 0 and −1, and 21 of these came to no usable end. Where PBEsol left other forms near the best there, the lowest few were relaxed in r²SCAN too. Last, 16 in PBEsol began from the best structure of a nearby charge. That stage found no clearly lower state that is counted. Since the first supercell's size can decide between close structures, two more of them, at charges of +5 and +3, were relaxed in r²SCAN in a larger one too. No clearly lower state came of that. Each of two sites of O had its own search through the charges. The numbers here are for the site O1, on which the defect costs least in r²SCAN, to within 0.05 eV, at a charge of +3.", "The levels on the other site are only for information, and are from r²SCAN's energies in the first supercell, counted from HSE06's valence-band top. On O2 it costs 0.51 eV more in mid-gap, and has (+7/+5) at 1.20 eV; (+5/+1) at 2.86 eV; (+1/−1) at 2.90 eV.", "Only the nearest neighbours are listed, so longer bonds may be left out.", "An element's sites are numbered in the order in which the structure lists them.", "Every value leaves out spin–orbit coupling, which in r²SCAN hardly changes the host's gap.", "The host was relaxed with its symmetry kept. On a coarser k-mesh that both codes took, VASP's gap with the supercell's PAW files differs from our DFT code's in HSE06 by −0.014 eV (−0.3%), and in DD-RSH-CAM by −0.007 eV (−0.1%).", "DD-RSH-CAM's share of exact exchange comes from the electronic permittivity in r²SCAN, and wasn't made self-consistent. Fitted to the screening in the random-phase approximation on r²SCAN's bands, its inverse range is 1.44 Å⁻¹.", "The search can still miss a lower structure. In 91 settled defects of a random sample, twelve further random starting structures at each charge that they held lowered the least energy at some Fermi level by over 0.1 eV in 11, in r²SCAN's first supercell. The median of those falls was 0.4 eV (17% of the gap), and the largest 1.9 eV. Counting unstable charges too, 27 of 424 states fell by over 0.1 eV. This record's values include no such further random structures.", "To scale any error here, 0.1 eV is 1.9% of this crystal's gap in HSE06. The tests and other runs of ours that the methods' notes cite mostly used earlier builds of the programs."], "on r²SCAN": ["Aligned by the mean electrostatic potential, HSE06's valence-band top lies 0.70 eV below r²SCAN's, and its conduction-band bottom 0.42 eV above r²SCAN's, whose gap is 4.17 eV with the supercell's settings. Unless it is said below, a deep level stays put while those edges move, so its depth changes by that edge's shift.", "With r²SCAN, VASP also relaxed the states that are stable or nearly so in a larger supercell, of 144 atoms whose images lie 13.7 Å apart, and corrected them likewise. That changed their energies by +0.46 eV at +7, +0.37 eV at +6, −0.14 eV at +5, +0.14 eV at +4, +0.17 eV at +3, +0.20 eV at +2, −0.04 eV at +1, +0.02 eV at 0 and +0.02 eV at −1. The results include those changes, while the structures and the relaxation that follows a capture are the first cell's. Any other charge takes the change of the nearest one that was repeated. Counting from the valence-band top, the first cell alone gave (+7/+5) at 0.53 eV; (+5/+3) at 2.42 eV; (+3/−1) at 3.15 eV. A still larger cell might move (+7/+5), (+5/+3) and the formation energy by up to as much again, either way.", "The level (+7/+5) takes more than one electron at once (negative U), and there the charge +6 lies 0.58 eV higher. The level (+5/+3) takes more than one electron at once (negative U), and there the charge +4 lies 0.19 eV higher. The level (+3/−1) takes more than one electron at once (negative U), and there the charge +2 lies 0.75 eV higher, +1 lies 0.29 eV higher and 0 lies 0.31 eV higher.", "At a charge of −1, it has 2 Hf at 2.46 to 2.75 Å, 2 Zr at 2.49 Å and 6 O at 2.85 to 2.98 Å, where O had 1 Hf at 2.09 Å, 2 Zr at 2.10 Å and 5 O at 2.68 to 2.98 Å, and lies 0.8 Å off the site. At a charge of +3, it has 2 O at 1.83 Å, where O had 1 Hf at 2.09 Å and 2 Zr at 2.10 Å (of which 1 Hf is now 3.08 Å away and 2 Zr are now 2.65 to 3.37 Å away), and lies 1.6 Å off the site, and one Zr atom has moved 1.8 Å away from the defect's site.", "At a charge of +1 it or the atoms near it can rearrange, but the best such structure that was found misses being stable by 0.29 eV where it comes nearest: it has 1 O at 1.92 Å, where O had 1 Hf at 2.09 Å and 2 Zr at 2.10 Å (of which 1 Hf is now 2.51 Å away and 2 Zr are now 2.61 Å away), and lies 0.9 Å off the site.", "These energies put the crystal 53 meV per atom above its competing phases of other formulas, so it is taken as level with them, which narrows the chemical potentials' range or fixes them.", "Of that relaxation, 0.35 eV is the correction for the cell's size, mostly for the ions' polarisation beyond it. The motion and its forces are only those within the cell. By the forces that set off that motion, the phonons' mean energy is 55 meV, and so the Huang–Rhys factor is 17. That makes the band 0.53 eV wide at half its height in the cold, and 0.60 eV at 300 K. The two states' parabolas cross 0.95 eV up, which is the classical barrier to capture without light. Any error in HSE06's gap passes into these energies. That isn't among the levels above, since the state at a charge of 0 misses being stable by 0.31 eV where it comes nearest. In that state, with one unpaired electron and 46% of the atoms' spin on one As, it has 2 Hf at 2.50 to 2.73 Å, 2 Zr at 2.61 Å and 6 O at 2.70 to 3.02 Å, where O had 1 Hf at 2.09 Å, 2 Zr at 2.10 Å and 4 O at 2.68 to 2.98 Å, and lies 0.9 Å off the site. Stiff modes rule the phonons' mean energy, so the Huang–Rhys factor is a lower bound. The hole is taken from its band's edge, though by this method it first traps itself in this crystal, by 0.34 eV, which would lower the zero-phonon line by as much. In our tests of an earlier version of this method in GaN, emission peaks were 0.15 to 0.9 eV too low, or 4 to 26% of its gap.", "That near the valence-band top, and at so high a charge, (+7/+5) may not lie in the gap at all, given the error of the correction for the cell's size. At a charge of +7 the correction for the cell's size is 3.7 eV. It takes the charge as a point, and hasn't been tested here at so high a charge, so what rests on that state is less sure than usual.", "O₂ is taken as no richer than at 1000 K and 1 bar, and all else is at 0 K. With the Fermi level less than 1.98 eV above the valence-band top its energy is below zero, so it would form until it had pushed the Fermi level back. No growth is in equilibrium with so unstable a crystal. ", "The size correction reaches 3.7 eV in the first supercell, so the energy at a charge of +7, +6 and +5 is less sure. The level (+7/+5) lies inside r²SCAN's own valence band, and would leave the gap if it moved with that edge to HSE06's. By this method, the last hole at a charge of +7 is bound hardly more deeply, if at all, than one that traps itself in the perfect crystal, which gains 0.34 eV with its self-interaction avoided. So it may belong or pass to the host, and that charge may not be stable. HSE06 often makes so wide a gap too narrow, by a few tenths of an eV or, in the widest, by over 2 eV, so levels may lie further from one edge or both than is given, and one just inside the true gap may be missed. The edges' error also passes into the formation energies of charged states, and of those with a shallow or localised carrier.", "The chemical potentials rest on energies at 0 K in r²SCAN, by our DFT code, of the elements, the host and any competing phases, each relaxed within its symmetry and searched for lower magnetic states in small cells. Those phases were picked from lists of known and predicted crystals by earlier calculations and learned potentials' estimates, so one may have been missed. Unmeasured cells that seem to be only the host with a little of the guest weren't counted.", "The formation energy depends only on the difference between the two chemical potentials, and other pairs may give the same."], "on HSE06": ["Our DFT code then relaxed the perfect cell and nine of the defect's structures in HSE06, on the same lattice. The perfect cell's atoms moved by up to 0.01 Å, which gained 0.09 eV, and the defect's structures were given the same moves beforehand. The valence-band top and the gap of 5.36 eV are HSE06's by our DFT code for the crystal's own cell, whose atoms were relaxed likewise, but on a k-mesh and with its symmetry kept. That widened the gap by 0.06 eV.", "At each structure's end our DFT code searched for a lower electronic state, with the net spin free. The atoms were held in that search, so it can miss a state that is lower only once they have moved. For the states that count it found none more than 0.03 eV lower.", "With r²SCAN, VASP also relaxed the states that are stable or nearly so in a larger supercell, of 144 atoms whose images lie 13.7 Å apart, and corrected them likewise. That changed their energies by +0.46 eV at +7, +0.37 eV at +6, −0.14 eV at +5, +0.14 eV at +4, +0.17 eV at +3, +0.20 eV at +2, −0.04 eV at +1, +0.02 eV at 0 and +0.02 eV at −1. HSE06 wasn't run in that cell, and its energies at those charges are given the same changes. A still larger cell might move a level by up to as much again, either way. Any other charge takes the change of the nearest one that was repeated.", "As the Fermi level rises through the gap, the defect's charge goes from +7 to +5, then +3, then −1. (+7/+5) lies 0.39 eV above the valence-band top and 4.97 eV below the conduction-band bottom. It takes more than one electron at once (negative U), and there the charge +6 lies 0.68 eV higher. (+5/+3) lies 2.70 eV above the valence-band top and 2.66 eV below the conduction-band bottom. It takes more than one electron at once (negative U), and there the charge +4 lies 0.27 eV higher. (+3/−1) lies 3.23 eV above the valence-band top and 2.12 eV below the conduction-band bottom. It takes more than one electron at once (negative U), and there the charge +2 lies 0.82 eV higher, +1 lies 0.28 eV higher and 0 lies 0.39 eV higher.", "Counting from the valence-band top, the study from r²SCAN's energies, in HSE06's gap of 5.30 eV on r²SCAN's structure, has (+7/+5) at 0.23 eV; (+5/+3) at 2.57 eV; (+3/−1) at 3.11 eV.", "At a charge of −1, it has 2 Hf at 2.47 to 2.74 Å, 2 Zr at 2.52 Å and 6 O at 2.84 to 2.98 Å, where O had 2 Zr at 2.09 Å, 1 Hf at 2.10 Å and 5 O at 2.66 to 2.97 Å, and lies 0.8 Å off the site.", "At a charge of +1 it can rearrange, but the best such structure that was found misses being stable by 0.28 eV where it comes nearest: it has 1 O at 1.91 Å, where O had 2 Zr at 2.09 Å and 1 Hf at 2.10 Å (of which 1 Hf is now 2.51 Å away and 2 Zr are now 2.63 Å away), and lies 0.9 Å off the site.", "The defect's own relaxation in HSE06 gained 0.05 eV at +7, 0.05 eV at +6, 0.03 eV at +5, 0.02 eV at +4, 0.03 eV at +3, 0.03 eV at +2, 0.02 eV at +1, 0.02 eV at 0 and 0.02 eV at −1.", "The following capture's numbers are only for information, and aren't settled, since one of its two states isn't counted as stable. At a charge of −1 the defect can capture a hole from the valence-band top, which frees 2.85 eV. The atoms then move, by 2.2 amu^½ Å in mass-weighted distance, and give 0.87 eV to phonons, so the emission peaks at 1.97 eV. Of that relaxation, 0.36 eV is the correction for the cell's size, mostly for the ions' polarisation beyond it. The motion and its forces are only those within the cell. By the forces that set off that motion, the phonons' mean energy is 58 meV, and so the Huang–Rhys factor is 15. That makes the band 0.53 eV wide at half its height in the cold, and 0.59 eV at 300 K. The two states' parabolas cross 1.1 eV up, which is the classical barrier to capture without light. Any error in HSE06's gap passes into these energies. This capture is at the level (0/−1), 2.85 eV above the valence-band top and 2.51 eV below the conduction-band bottom. That isn't among the levels above, since the state at a charge of 0 misses being stable by 0.39 eV where it comes nearest. In that state, with one unpaired electron and 51% of the atoms' spin on one As, it has 2 Hf at 2.51 to 2.72 Å, 2 Zr at 2.62 to 2.64 Å and 6 O at 2.69 to 3.01 Å, where O had 2 Zr at 2.09 Å, 1 Hf at 2.10 Å and 3 O at 2.66 to 2.97 Å, and lies 0.9 Å off the site.", "At a charge of +7 the correction for the cell's size is 2.5 eV. It takes the charge as a point, and hasn't been tested here at so high a charge, so what rests on that state is less sure than usual.", "In the study in r²SCAN, the last hole at a charge of +7 is bound hardly more deeply, if at all, than one that traps itself in the perfect crystal, which gains 0.34 eV with its self-interaction avoided. So it may belong or pass to the host, and that charge may not be stable. HSE06 often makes so wide a gap too narrow, by a few tenths of an eV or, in the widest, by over 2 eV, so levels may lie further from one edge or both than is given, and one just inside the true gap may be missed."], "on DD-RSH-CAM": ["Our DFT code then relaxed the perfect cell and nine of the defect's structures in DD-RSH-CAM, on the same lattice. The perfect cell's atoms moved by up to 0.02 Å, which gained 0.13 eV, and the defect's structures were given the same moves beforehand. The valence-band top and the gap of 6.52 eV are DD-RSH-CAM's by our DFT code for the crystal's own cell, whose atoms were relaxed likewise, but on a k-mesh and with its symmetry kept. That widened the gap by 0.09 eV. DD-RSH-CAM's share of exact exchange falls from 100% at short range to 22% at long range, which is the inverse of the crystal's electronic permittivity, and is half way between at 0.3 Å. Where a band edge is made of d levels whose shell isn't full, DD-RSH-CAM's gap can be far too wide: by 1 to 3 eV in the monoxides from MnO to NiO (Liu et al., 2020, J. Phys.: Condens. Matter 32, 015502). In our tests it is 0.7 eV too wide in TiO₂, whose shell is empty, and in LiCoO₂, whose cobalt has no moment, it is 6.5 eV where HSE06 gives 4.2.", "At each structure's end our DFT code searched for a lower electronic state, with the net spin free. The atoms were held in that search, so it can miss a state that is lower only once they have moved. For the states that count it found none more than 0.03 eV lower.", "With r²SCAN, VASP also relaxed the states that are stable or nearly so in a larger supercell, of 144 atoms whose images lie 13.7 Å apart, and corrected them likewise. That changed their energies by +0.46 eV at +7, +0.37 eV at +6, −0.14 eV at +5, +0.14 eV at +4, +0.17 eV at +3, +0.20 eV at +2, −0.04 eV at +1, +0.02 eV at 0 and +0.02 eV at −1. DD-RSH-CAM wasn't run in that cell, and its energies at those charges are given the same changes. A still larger cell might move a level by up to as much again, either way. Any other charge takes the change of the nearest one that was repeated.", "As the Fermi level rises through the gap, the defect's charge goes from +7 to +5, then +3, then −1. (+7/+5) lies 1.21 eV above the valence-band top and 5.31 eV below the conduction-band bottom. It takes more than one electron at once (negative U), and there the charge +6 lies 0.73 eV higher. (+5/+3) lies 3.49 eV above the valence-band top and 3.03 eV below the conduction-band bottom. It takes more than one electron at once (negative U), and there the charge +4 lies 0.30 eV higher. (+3/−1) lies 4.03 eV above the valence-band top and 2.50 eV below the conduction-band bottom. It takes more than one electron at once (negative U), and there the charge +2 lies 0.85 eV higher, +1 lies 0.34 eV higher and 0 lies 0.44 eV higher.", "Counting from the valence-band top, the study from r²SCAN's energies, in HSE06's gap of 5.3 eV, has (+7/+5) at 0.23 eV; (+5/+3) at 2.57 eV; (+3/−1) at 3.11 eV. That puts (+7/+5) 5.07 eV, (+5/+3) 2.72 eV and (+3/−1) 2.18 eV below HSE06's conduction-band bottom.", "At a charge of −1, it has 2 Hf at 2.48 to 2.77 Å, 2 Zr at 2.52 Å and 6 O at 2.85 to 2.98 Å, where O had 2 Zr at 2.09 Å, 1 Hf at 2.10 Å and 5 O at 2.65 to 2.97 Å, and lies 0.8 Å off the site. At a charge of +3, it has 2 O at 1.80 Å, where O had 2 Zr at 2.09 Å and 1 Hf at 2.10 Å (of which 1 Hf is now 3.11 Å away and 2 Zr are now 2.67 to 3.43 Å away), and lies 1.6 Å off the site, and one Zr atom has moved 1.8 Å away from the defect's site. At a charge of +7, it has 5 O at 1.70 to 1.80 Å, where O had 2 Zr at 2.09 Å and 1 Hf at 2.10 Å (of which 1 Hf is now 2.99 Å away and 2 Zr are now 3.37 Å away), and lies 1.9 Å off the site.", "The defect's own relaxation in DD-RSH-CAM gained 0.17 eV at +7, 0.15 eV at +6, 0.12 eV at +5, 0.09 eV at +4, 0.09 eV at +3, 0.09 eV at +2, 0.07 eV at +1, 0.04 eV at 0 and 0.05 eV at −1.", "The following capture's numbers are only for information, and aren't settled, since one of its two states isn't counted as stable. At a charge of −1 the defect can capture a hole from the valence-band top, which frees 3.58 eV. The atoms then move, by 2.1 amu^½ Å in mass-weighted distance, and give 0.92 eV to phonons, so the emission peaks at 2.67 eV. Of that relaxation, 0.37 eV is the correction for the cell's size, mostly for the ions' polarisation beyond it. The motion and its forces are only those within the cell. By the forces that set off that motion, the phonons' mean energy is 60 meV, and so the Huang–Rhys factor is 15. That makes the band 0.55 eV wide at half its height in the cold, and 0.61 eV at 300 K. The two states' parabolas cross 1.9 eV up, which is the classical barrier to capture without light. Any error in DD-RSH-CAM's gap passes into these energies. This capture is at the level (0/−1), 3.58 eV above the valence-band top and 2.94 eV below the conduction-band bottom. That isn't among the levels above, since the state at a charge of 0 misses being stable by 0.44 eV where it comes nearest. In that state, with one unpaired electron and 52% of the atoms' spin on one As, it has 2 Hf at 2.52 to 2.74 Å, 2 Zr at 2.62 to 2.64 Å and 6 O at 2.69 to 3.01 Å, where O had 2 Zr at 2.09 Å, 1 Hf at 2.10 Å and 3 O at 2.65 to 2.97 Å, and lies 0.9 Å off the site.", "At a charge of +7 the correction for the cell's size is 2.6 eV. It takes the charge as a point, and hasn't been tested here at so high a charge, so what rests on that state is less sure than usual.", "In the study in r²SCAN, the last hole at a charge of +7 is bound hardly more deeply, if at all, than one that traps itself in the perfect crystal, which gains 0.34 eV with its self-interaction avoided. So it may belong or pass to the host, and that charge may not be stable."]}, "run_times": ["HSE06 single point, with a search for lower states, in our DFT code, 2 runs (72 atoms): 493 to 2,985 s each on 8 vCPUs (AMD EPYC, Intel Xeon).", "HSE06 relaxation, with a search for lower states, in our DFT code, 10 runs (72 atoms): 308 to 3,182 s each on 8 vCPUs (AMD EPYC, Intel Xeon).", "HSE06 band edges of the host in our DFT code (6 atoms): 9 s on 16 vCPUs (AMD EPYC).", "HSE06 relaxation of the host's own cell in our DFT code (6 atoms): 38 s on 8 vCPUs (Intel Xeon).", "HSE06 band edges of the host in our DFT code (6 atoms): 15 s on 8 vCPUs (AMD EPYC).", "DD-RSH-CAM single point, with a search for lower states, in our DFT code, 2 runs (72 atoms): 762 to 4,068 s each on 8 vCPUs (AMD EPYC, Intel Xeon).", "DD-RSH-CAM relaxation, with a search for lower states, in our DFT code, 10 runs (72 atoms): 475 to 8,462 s each on 8 vCPUs (AMD EPYC, Intel Xeon).", "DD-RSH-CAM band edges of the host in our DFT code (6 atoms): 15 s on 16 vCPUs (AMD EPYC).", "DD-RSH-CAM relaxation of the host's own cell in our DFT code (6 atoms): 37 s on 8 vCPUs (AMD EPYC).", "DD-RSH-CAM band edges of the host in our DFT code (6 atoms): 45 s on 8 vCPUs (Intel Xeon).", "HSE06 single point of a reference in our DFT code, 2 runs (2 atoms): 10 to 57 s each on 8 vCPUs (AMD EPYC).", "r²SCAN single point, with a search for lower states, in our DFT code, 5 runs (72 atoms): 47 to 174 s each on 8 vCPUs (AMD EPYC, Intel Xeon).", "r²SCAN single point of a reference in our DFT code, 2 runs (2 atoms): 6 to 9 s each on 8 vCPUs (AMD EPYC).", "G₀W₀ of the host in our DFT code (6 atoms): 7 s on 16 vCPUs (AMD EPYC).", "G₀W₀ of a doped supercell in our DFT code, 4 runs (72 atoms): 60 to 108 s each on 16 vCPUs (AMD EPYC, Intel Xeon)."]}